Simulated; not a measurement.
{"formula": "Sr3Fe2O5", "space_group": "Immm", "property": "magnetic ground state among collinear orders", "method": {"name": "r²SCAN+U (U = 2.5 eV on Fe)", "program": "dft", "known_error": "On oxides and halides with a U in our tests, it told rightly whether a magnet has a net moment or is an antiferromagnet in 158 of 184, missed measured ordered moments by 0.3 μB on average, and gave an order to 10 of 11 that really have none."}, "notes": ["The moments are spins alone, and a site's is that within a sphere whose radius is about 0.4 of its atom's shortest bond.", "A label such as O2 counts that element's sites, in the structure's order.", "In our tests on oxides, the gap in r²SCAN with a U missed measured ones by 0.5 eV on average, and was about as often too wide as too narrow."], "caution": "Some of these results are doubtful; see the notes after them.", "structure": {"cell": {"a": 3.501, "b": 3.971, "c": 20.941}, "sites": [["Sr", "2a", 0, 0, 0], ["Sr", "4i", 0, 0, 0.1878], ["Fe", "4i", 0, 0, 0.4036], ["O", "2c", 0.5, 0.5, 0], ["O", "4i", 0, 0, 0.3073], ["O", "4j", 0.5, 0, 0.0956]], "relaxed_in": "r²SCAN+U (U = 2.5 eV on Fe)", "starting_structure": "a calculated one from the Materials Project"}, "values": {"magnetic_order": "antiferromagnetic", "kind_of_order_is_decided_in_this_method": true, "net_moment_μB_per_formula_unit": 0.0, "site_moments_μB": {"Fe": [3.37, -3.37], "O2": [0.08, -0.08]}, "list_of_orders": [{"order": "the ground state's order (spins opposed in all of the Fe–Fe pairs at 3.50 Å, all at 3.98 Å and all at 4.07 Å)", "energy_meV_per_magnetic_atom": -103}, {"order": "spins opposed in half of the Fe–Fe pairs at 3.50 Å, all at 3.98 Å and all at 4.07 Å", "energy_meV_per_magnetic_atom": -92}, {"order": "spins opposed in none of the Fe–Fe pairs at 3.50 Å, all at 3.98 Å and all at 4.07 Å", "energy_meV_per_magnetic_atom": -81}, {"order": "spins opposed in all of the Fe–Fe pairs at 3.50 Å, all at 3.98 Å and none at 4.07 Å", "energy_meV_per_magnetic_atom": -81}, {"order": "parallel spins", "energy_meV_per_magnetic_atom": 0}]}, "measured": ["The measured magnetic order is antiferromagnetic, in a G-type pattern, by neutron diffraction, on a powder (quoted by Hao et al., RSC Advances, 2016).", "The measured ordered moment of its Fe atoms is 2.76 μB, at 1.4 K, by neutron diffraction, on a powder (Kageyama et al., 2008).", "A real order can be non-collinear, or repeat over a longer distance than any of the few arrangements that are calculated.", "An ordered moment that is measured by neutrons includes the orbital part, and in an antiferromagnet is lowered by zero-point fluctuations of the spins, while a calculated one is the spin within a sphere."], "ground_state": {"method": "r²SCAN+U", "program": "dft", "energy_above_hull_meV_per_atom": 15}, "notes_on_the_results": {"notes": ["By their coarse meshes of k-points, the list's energies can be several meV off.", "The lowest calculated mixture of competing phases rests on the fitted energy of Fe, with which that metal's compounds are usually off by 0.1 eV for each of its atoms, and seldom by over 0.3. Alloys and other metal-rich compounds of Fe are left out in r²SCAN+U, and one of them might lower the mixture.", "Spins are opposed in all of the Fe–Fe pairs at 3.50 Å and in all at 3.97 Å. The pairs that O bridges at over 140° are Fe–O–Fe at 3.97 Å (179°) and 4.04 Å (180°), all opposed.", "This is the lowest state found from 12 collinear starts. The list's distances and energies, per Fe, are from rougher runs with fewer k-points, on the structure relaxed from parallel spins. With the two compared states relaxed and with the full k-points, this state lies 105 meV per Fe below parallel spins. The list leaves out further states, from −61 up.", "The electrons with a U may settle in several states, and this is the lowest that a search found in this cell."]}}